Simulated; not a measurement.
{"formula": "Ti3Te4Se2", "space_group": "P3m1", "property": "optical response and colour of a metal", "method": {"name": "r²SCAN+rVV10", "program": "dft", "known_error": "In our tests on 21 metals, its reflectance near 633 nm missed the measured one by 4 percentage points in the median, but by 19 to 28 in copper, TiN and AuAl₂, and in an earlier test by 38 in VN."}, "notes": ["The spectrum is that of independent particles, without local fields or spin–orbit coupling. The free electrons' damping isn't calculated, but taken as 0.1 eV. The transitions between bands are smeared by 0.1 eV, and their lifetimes, which would smooth peaks and dips, are left out.", "A reflectance is a flat surface's at normal incidence, and the colour is that of its mirror reflection in daylight. They and ε are means over polarisations. The film is free-standing and has that mean ε, and the sunlight is AM1.5G. The sphere is far smaller than the wavelength, and a value for a range is a mean over photon energy. The dip is the lowest clear local minimum from 390 to 750 nm, and its place is only rough.", "Local fields would change ε most for light polarised perpendicular to its layers.", "The lowest plasmon is taken as the first energy at which ε₁ rises through zero with an ε₂ under 2, or under 5 if that zero is sharp. The strongest peak of energy loss can lie far higher."], "structure": {"cell": {"a": 3.694, "c": 19.586}, "sites": [["Ti", "1a", 0, 0, 0], ["Ti", "1a", 0, 0, 0.3209], ["Ti", "1a", 0, 0, 0.6468], ["Te", "1b", "1/3", "2/3", 0.089], ["Te", "1b", "1/3", "2/3", 0.4129], ["Te", "1b", "1/3", "2/3", 0.7388], ["Te", "1c", "2/3", "1/3", 0.9114], ["Se", "1c", "2/3", "1/3", 0.2503], ["Se", "1c", "2/3", "1/3", 0.5763]], "relaxed_in": "r²SCAN+rVV10", "starting_structure": "a guess, made by putting other elements into another crystal's structure, and relaxing or resizing it with learned potentials"}, "values": {"unscreened_plasma_energy_of_free_electrons_eV": 2.28, "least_unscreened_plasma_energy_over_polarisations_eV": 0.44, "polarisation_of_plasmon_and_onset": "across c", "lowest_plasmon_eV": 6.32, "interband_onset_eV": null, "reflectance_percent": {"450 nm": 32, "550 nm": 36, "633 nm": 34, "650 nm": 36}, "permittivity_at_633_nm": {"ε1": 4.2, "ε2": 7.5}, "dip_in_reflectance": {"wavelength_nm": 460, "reflectance_percent": 32}, "interband_ε2": {"0.5 eV": 9.3, "0.75 eV": 28, "1 eV": 23, "1.25 eV": 23, "1.5 eV": 14, "2 eV": 7.4, "3 eV": 10, "5 eV": 5.2}, "colour_CIELAB": {"L*": 66, "a*": -3, "b*": 2, "C*": 4}, "sunlight_absorbed_by_an_opaque_piece_percent": 56, "daylight_through_a_10_nm_film_percent": 45, "width_of_hyperbolic_range_eV": 0.06, "absorption_of_a_small_sphere_in_water_um2_per_um3": {"400 to 700 nm": 14, "700 to 1350 nm": 6.4}, "mean_interband_ε2_from_800_to_2500_nm": 21}, "ground_state": {"method": "r²SCAN+rVV10", "program": "dft", "energy_above_hull_meV_per_atom": 4, "magnetic_order": "none"}, "notes_on_the_results": {"notes": ["The free electrons' plasma energy is 2.28 eV (2.8 across c and 0.4 along c). The plasmon is given for light polarised across c, where the crystal conducts best. That polarisation's ε₁ first rises through zero at 0.44 eV, but with an ε₂ of 17 that is too damped to count as a plasmon. The lowest zero that is sharp, or has little loss, is the plasmon at 6.32 eV. By axis, the lowest plasmons are: 6.32 eV (a zero at 0.44 eV is too damped) across c and none under 8 eV (a zero at 0.20 eV is too damped) along c.", "Up to 8 eV, the mean ε₂ of the transitions between bands has local peaks of 28 at 0.8 eV and 13 at 3.3 eV. For light polarised across c, the ε₂ of the transitions between bands is already over 1 at 0.3 eV, the lowest energy that is looked at, so no onset is given. A clear window, in which it stays under 1 just above the plasmon, is looked for only where the plasmon lies under 5 eV.", "Between 0.5 and 5 eV, a small sphere of it in water absorbs with its most prominent peak at 1.84 eV, where its cross-section for each volume is 17 μm² per μm³ and ε is −0.89 + 8.2i for the polarisation that absorbs most. By 5 eV that cross-section has risen further, to 84. The sphere's plasmon needs ε₁ near −3.5 and a small ε₂.", "From 0.3 eV, the lowest energy that is looked at, to 0.36 eV the crystal is hyperbolic: ε₁ is negative for one polarisation and positive for another, and in both larger in size than ε₂. The loss matters least at 0.30 eV, where ε is −51 + 41i across c and 6.2 + 3.4i along c. Its upper end is set by the negative ε₁, and just beyond it ε is −22 + 23i across c."]}, "run_times": {"this_property": ["r²SCAN+rVV10 single point with independent-particle optics (9 atoms, 288 k-points, 147 bands, k·p interpolation between the k-points): 99 s on 4 vCPUs (AMD EPYC)."]}}